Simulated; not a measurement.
{"formula": "TaFeSi2", "space_group": "Immm", "property": "electric field gradients and quadrupole couplings", "method": {"name": "r²SCAN", "program": "dft", "known_error": "In our tests on 74 crystals, none a known magnet or with a U, 83 quadrupole couplings lay typically 10% from the measured ones, but small ones can be far off, and in four salts with nearly degenerate d orbitals Fe's Mössbauer splittings were mostly 1.6 to 3 times too large."}, "notes": ["The gradients are for atoms at rest. Vzz is the tensor's principal value of largest size. A coupling is the size of eQVzz/h, for the isotope's tabulated quadrupole moment Q (Stone, IAEA, INDC(NDS)-0833, 2021). A site's number counts its element's sites in the structure's order.", "Spin–orbit coupling is left out, which can move the gradients at and beside Ta. In our tests it moved some heavy elements' by next to nothing, and Bi's in Bi₂Se₃ by over half.", "The gradients are those of the magnetic state, whose order, uneven filling of the orbitals or slight distortion can give a site a gradient or an asymmetry that the structure's symmetry forbids. Where it makes a site's atoms differ, the largest is given. An NQR line leaves out the hyperfine field of that order, which would split it.", "The remaining notes are on the crystal's structure and ground state.", "r²SCAN puts the magnetic metals Cr, Fe and Co too low in energy beside many of their compounds, so one that has been made can seem unstable, most of all where that element is among its competing phases.", "r²SCAN can give a metal moments that are too large, or that the real one lacks, and can choose the wrong order."], "caution": "Some of these results are doubtful; see the notes after them.", "values": {"sites": {"Ta1": {"Vzz_1e21_V_per_m2": 6.56, "asymmetry": 0.28, "Vzz_axis": "along a", "isotope": "181Ta", "quadrupole_coupling_size_MHz": 503, "highest_NQR_line_MHz": 107}, "Ta2": {"Vzz_1e21_V_per_m2": 19.7, "asymmetry": 0.76, "Vzz_axis": "at 48° to its shortest bond (to Si)", "isotope": "181Ta", "quadrupole_coupling_size_MHz": 1508, "highest_NQR_line_MHz": 303}, "Fe1": {"Vzz_1e21_V_per_m2": -3.87, "asymmetry": 0.2}, "Fe2": {"Vzz_1e21_V_per_m2": -2.53, "asymmetry": 0.33}, "Si1": {"Vzz_1e21_V_per_m2": 3.06, "asymmetry": 0.81}, "Si2": {"Vzz_1e21_V_per_m2": -4.89, "asymmetry": 0.61}, "Si3": {"Vzz_1e21_V_per_m2": 5.58, "asymmetry": 0.39}, "Si4": {"Vzz_1e21_V_per_m2": -4.39, "asymmetry": 0.48}, "Si5": {"Vzz_1e21_V_per_m2": -3.24, "asymmetry": 0.56}}}, "structure": {"cell": {"a": 5.032, "b": 7.529, "c": 16.38}, "sites": [["Ta", "4i", 0, 0, 0.1414], ["Ta", "8l", 0, 0.2616, 0.4063], ["Fe", "4g", 0, 0.2508, 0], ["Fe", "8k", 0.25, 0.25, 0.25], ["Si", "4e", 0.2595, 0, 0], ["Si", "4f", 0.2595, 0.5, 0], ["Si", "4i", 0, 0, 0.2995], ["Si", "4j", 0.5, 0, 0.2131], ["Si", "8l", 0, 0.3461, 0.1365]], "relaxed_in": "r²SCAN", "starting_structure": "a calculated one from the Open Quantum Materials Database"}, "ground_state": {"method": "r²SCAN", "program": "dft", "energy_above_hull_meV_per_atom": 25, "magnetic_order": "antiferromagnetic"}, "notes_on_the_results": {"notes": ["By Löwdin's projections, Ta1's d orbitals hold 4.26 electrons, and dxy + dx²−y² − (dxz + dyz)/2 − dz² is +0.06, with z along the axis of Vzz; Ta2's d orbitals hold 4.33 electrons, and dxy + dx²−y² − (dxz + dyz)/2 − dz² is +0.08, with z along the axis of Vzz. These counts move charge from anions to cations, so they compare only between sites with like neighbours, and to about 0.03 electron. A positive imbalance makes Vzz more positive, but uneven p orbitals, which aren't counted, often outweigh it.", "At Fe1, Fe2, Si1, Si2, Si3, Si4 and Si5, a coarser mesh of k-points may change the gradient by up to a quarter, or by 0.04 × 10²¹ V/m² where it is small.", "Where the asymmetry is near 1, Vzz's sign and axis say little."]}, "run_times": {"this_property": ["r²SCAN single point with electric field gradients, 2 runs (24 atoms, spin-polarised): 2.1 min (320 k-points) and 4.0 min (648 k-points) on 16 vCPUs (AMD EPYC).", "r²SCAN single point (24 atoms, 320 k-points, spin-polarised): 2.5 min on 16 vCPUs (AMD EPYC).", "Together these used 2.3 vCPU-hours."]}}